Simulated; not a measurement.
{"formula": "LaSc3Ag4", "space_group": "P4/mmm", "property": "optical response and colour of a metal", "method": {"name": "r²SCAN", "program": "dft", "known_error": "In our tests on 21 metals, its reflectance near 633 nm missed the measured one by 4 percentage points in the median, but by 19 to 28 in copper, TiN and AuAl₂, and in an earlier test by 38 in VN."}, "notes": ["The spectrum is that of independent particles, without local fields or spin–orbit coupling. The free electrons' damping isn't calculated, but taken as 0.1 eV. The transitions between bands are smeared by 0.1 eV, and their lifetimes, which would smooth peaks and dips, are left out.", "A reflectance is a flat surface's at normal incidence, and the colour is that of its mirror reflection in daylight. They and ε are means over polarisations. The film is free-standing and has that mean ε, and the sunlight is AM1.5G. The sphere is far smaller than the wavelength, and a value for a range is a mean over photon energy.", "r²SCAN puts the filled d bands of Ag too high, so any transitions from them begin too low, in a true metal by some tenths of an eV. r²SCAN misplaces the f levels of La, so the transitions from or to them are unreliable.", "The lowest plasmon is taken as the first energy at which ε₁ rises through zero with an ε₂ under 2, or under 5 if that zero is sharp. The strongest peak of energy loss can lie far higher. Over 8 eV ε₁ often grazes zero, so the plasmon can be many eV wide, and another zero could have counted. Its energy hasn't been tested against measurement."], "structure": {"cell": {"a": 4.957, "c": 7.13}, "sites": [["La", "1a", 0, 0, 0], ["Sc", "1b", 0, 0, 0.5], ["Sc", "1c", 0.5, 0.5, 0], ["Sc", "1d", 0.5, 0.5, 0.5], ["Ag", "4i", 0, 0.5, 0.2795]], "relaxed_in": "r²SCAN", "starting_structure": "a calculated one from the Alexandria database"}, "values": {"unscreened_plasma_energy_of_free_electrons_eV": 4.03, "least_unscreened_plasma_energy_over_polarisations_eV": 3.55, "polarisation_of_plasmon_and_onset": "across c", "lowest_plasmon_eV": 11.09, "interband_onset_eV": null, "reflectance_percent": {"450 nm": 42, "550 nm": 40, "633 nm": 53, "650 nm": 54}, "permittivity_at_633_nm": {"ε1": -4.2, "ε2": 9.1}, "interband_ε2": {"0.5 eV": 80, "0.75 eV": 43, "1 eV": 22, "1.25 eV": 15, "1.5 eV": 13, "2 eV": 8.4, "3 eV": 9.3, "5 eV": 5.5}, "plasmonic_quality_−ε1/ε2_at_633_nm": 0.46, "colour_CIELAB": {"L*": 72, "a*": 6, "b*": 1, "C*": 6}, "sunlight_absorbed_by_an_opaque_piece_percent": 41, "daylight_through_a_10_nm_film_percent": 43, "width_of_hyperbolic_range_eV": 0.0, "absorption_of_a_small_sphere_in_water_um2_per_um3": {"400 to 700 nm": 26, "700 to 1350 nm": 7.8}, "mean_interband_ε2_from_800_to_2500_nm": 30}, "ground_state": {"method": "r²SCAN", "program": "dft", "energy_above_hull_meV_per_atom": 51, "magnetic_order": "none"}, "notes_on_the_results": {"notes": ["The free electrons' plasma energy is 4.03 eV (4.2 across c and 3.6 along c). The plasmon is given for light polarised across c, where the crystal conducts best. That polarisation's ε₁ first rises through zero at 2.23 eV, but with an ε₂ of 8.3 that is too damped to count as a plasmon. The lowest zero that is sharp, or has little loss, is the plasmon at 11.09 eV.", "Up to 8 eV, the mean ε₂ of the transitions between bands has a local peak of 8.9 at 6.2 eV. For light polarised across c, the ε₂ of the transitions between bands is already over 1 at 0.3 eV, the lowest energy that is looked at, so no onset is given. A clear window, in which it stays under 1 just above the plasmon, is looked for only where the plasmon lies under 5 eV.", "At 633 nm, depending on the polarisation, it reflects 52% across c and 54% along c, a contrast of 2 points.", "Between 0.5 and 5 eV, a small sphere of it in water absorbs with its most prominent peak at 4.00 eV, where its cross-section for each volume is 65 μm² per μm³ and ε is −0.40 + 3.9i for the polarisation that absorbs most. The sphere's plasmon needs ε₁ near −3.5 and a small ε₂.", "From 2.33 eV to 2.98 eV, ε₁ is negative for one polarisation and positive for another, and that is the widest of several such stretches. But to count as hyperbolic it has to be larger in size than ε₂ in both, and no such range is 0.05 eV wide. Within that stretch it comes nearest at 2.38 eV, where ε is 0.42 + 9.4i across c and −0.52 + 11i along c."]}, "run_times": {"this_property": ["r²SCAN single point with independent-particle optics (8 atoms, 360 k-points, 180-point k-mesh for the optics, 138 bands, k·p interpolation between the k-points): 71 s on 4 vCPUs (AMD EPYC)."]}}